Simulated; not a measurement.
{"what": "the Hf 4f, Zr 3d and O 1s XPS lines at a defect", "defect": "a vacancy of O", "place": "2.7 Å into the amorphous Hf₀.₅Zr₀.₅O₂ from interface 1, amorphous Hf₀.₅Zr₀.₅O₂ under amorphous SiO₂", "stack": "amorphous Hf₀.₅Zr₀.₅O₂ on amorphous SiO₂", "series": ["XPS lines: the vacancy at site 80 in a stack of amorphous HfO₂ on amorphous SiO₂, and in stacks of the same bonding, by the share of Zr among Hf and Zr"], "model": "The clean cell has 225 atoms and is 11.0 × 11.0 Å in the plane. It repeats 12 Å of amorphous Hf₀.₅Zr₀.₅O₂ and 12 Å of amorphous SiO₂, with no vacuum. The periodic stack has 12 Å of amorphous Hf₀.₅Zr₀.₅O₂ and 12 Å of amorphous SiO₂, with two abrupt interfaces and no hydrogen. Both glasses were melted and quenched together, with walls to keep their cations from mixing, on the learned potential NEP89, and then annealed on the learned potential PET-MAD, while a restraint kept the layers from polarising along the normal. This one was chosen from 12 that r²SCAN relaxed, by their energies, gaps, built-in fields and odd coordinations. It was made with Hf, of which Zr then replaced half. r²SCAN aged it by keeping whichever of 483 local disturbances lowered it, and relaxed its atoms and its period at a fixed area. It is one model of many possible local structures.", "method": "XPS binding energies by ΔSCF in VASP 6.6.1, with plane waves to 420 eV and PAW potentials, in the screened hybrid HSE06, the meta-GGA r²SCAN and the GGA PBEsol, each self-consistent. A binding energy is the total energy with one core electron taken from one atom, less the ground state's, with the atoms held. The valence electrons relax about the hole. The hole is spherical and has no spin, and the other core electrons are frozen, so there are no multiplets, spin–orbit splittings, satellites or widths. The structures were relaxed beforehand in our DFT code's HSE06. The runs have the one k-point (¼, ¼, ¼). The electron leaves the cell, and the hole's periodic images are removed by this study's own solution of Komsa and Pasquarello's model, with the layers' calculated optical permittivities. That leaves a lone hole at its nearest interface, with the thick layer on each side going on for ever, and with any layer of under 8.5 Å between them as it is. No layer has free carriers. The defect has the lowest form that a search found near its site, from starts that were built by rule or proposed by learned potentials. It's named as it was built, and its bonds show what it became. Only a few of the added and near atoms have a hole. Most near ones were picked for a bond to an added atom or for the largest change of their potential in our DFT code, so they aren't typical. Each charge has the spin that a search for lower electronic states found in our DFT code, and keeps it with the hole. Of the charges that stayed at the defect, those given are up to three that HSE06 has lowest as the Fermi level crosses the gap of amorphous Hf₀.₅Zr₀.₅O₂, with the one at its top, and the neutral one of a bare O vacancy. None under −4 was tried, and those over +4 only for some impurities and added protons. The defect's own images are removed by that model too, with static permittivities, and its cell is lined up with the clean stack at the far atoms. The PAW files are Hf_sv_GW, O, Si_GW and Zr_sv. VASP's warning from BRMIX comes once, as a charged cell's run starts from neutral atoms' densities, and is harmless there. Where mixing didn't settle, a run went on by direct minimisation, and any error from FEXCP is that first try's.", "known_errors": "Against measurements, this study's HSE06 values (r²SCAN's at metals) were off on average by 0.32 eV (28.4%) in 55 shifts of atoms at interfaces or defects (with the right sign in 50 of the 51 of 0.3 eV or more), 0.33 eV (12.1%) in 16 shifts between layers (with the right sign in 16 of the 16 of 0.3 eV or more) and 0.42 eV (42% of a typical shift of 1 eV) in 38 lines counted from another element's or from a metal's Fermi level. Our marks are 25% with nine right signs in ten for each of the first two groups, and 0.5 eV for the third. By those, the first misses. Without GeO₂'s values, whose miss led us to change Ge's PAW file, the first group was 0.29 eV (26.6%) off, and the first misses. 49 more measured values have no calculated one. A measured peak's assignment to a bonding is itself often inferred, and some were measured on another shell, as Ga's and Ge's 3d. Of the shifts in the first two groups, O's 12 were 0.50 eV (32.1%) off. As a test of the frozen core, HSE06's shifts between gas molecules were set against all-electron ΔSCF in PySCF: Hf 4f was, on average over 3 shifts, 0.29 eV (21%) too large; Zr 3d was, in one shift, 0.09 eV (4%) too large; O 1s was, on average over 15 shifts, 0.02 eV (1%) off. In r²SCAN, a cell of twice the area moved six shifts in three clean stacks by up to 0.04 eV (4% of a shift of 1 eV), and a 4 × 4 mesh of k-points by up to 0.01. A shift between two layers includes this model's interface dipole. Its error can only be judged from the band offsets, which have the functional's own error too. Over this study's defects the size checks average 0.02, 0.03 and 0.07 eV at charges 0, ±1 and ±2 (about 9, 3 and 6% of the initial-state changes), though far-reaching forms have none. At ±3 and ±4, where few have one, the correction for the defect's images averages 0.4 eV (25%). No higher charge has one, so those are the least sure. ", "notes": ["With the defect in charge +2, Zr3 lies 1.5 Å from its own site in the clean stack; 14 bonds beyond the defect's own atoms have formed or broken, so the changes include a rearrangement of the stack."], "conventions": "A shift is positive where the binding energy is higher, and counts from a layer's mean line in the clean stack: Hf 4f, Zr 3d and O 1s from that of the amorphous Hf₀.₅Zr₀.₅O₂. A mean line is that of the layer's regular inner atoms, with their mean initial state and the mean screening of up to three of them. A shift's initial-state part is that of the core's Kohn–Sham level in the ground state, and its final-state part is the rest, which comes from how the hole is screened. Each binding energy is calculated as a difference from the same line in a gas, and put on an absolute scale by the measured O 1s at 539.9 eV in H₂O (as given in Huang, J. Chem. Theory Comput., 20, 7990, 2024). A shift uses no measured value. The valence edge of amorphous Hf₀.₅Zr₀.₅O₂ is its bulk's, at the layer's middle in the clean stack, in each functional's own bands, and a crystal's includes spin–orbit coupling. Its distance from this cell's last filled level is our DFT code's, with r²SCAN's for PBEsol. A measurement from the Fermi level is higher by that level's height over the edge. An IAO charge is an atom's charge in our DFT code's intrinsic atomic orbitals, in HSE06, without the hole. Atoms keep their numbers in the clean stack. A depth counts from the plane that divides two layers, which an interface's own atoms can lie on either side of. Interface 1 is amorphous Hf₀.₅Zr₀.₅O₂ under amorphous SiO₂. Interface 2 is amorphous Hf₀.₅Zr₀.₅O₂ over amorphous SiO₂. Added atoms follow the last. A change is an atom's binding energy with the defect, less its own in the clean stack. Places in Å count from the defect's centre, with z across the layers. A size check is what a cell of twice the area, relaxed again, would add to a line's initial-state part, going by the potential at that atom in our DFT code's HSE06. The values don't include it.", "mean_lines_of_the_clean_stack": [{"line": "Hf 4f", "layer": "amorphous Hf₀.₅Zr₀.₅O₂", "inner_atoms": 11, "of_which_a_hole_counts_in_the_mean": 3, "shift_eV": "the zero", "Hf 4f binding energy from the valence edge of amorphous Hf₀.₅Zr₀.₅O₂, less that of gaseous HfF₄ from the vacuum, eV": {"HSE06": -11.49, "r²SCAN": -10.7, "PBEsol": -10.43}, "standard_deviation_of_their_initial_state_shifts_in_PBEsol_eV": 0.23, "slope_of_the_layer's_initial_state_shifts_along_z_in_PBEsol_eV_per_nm": -0.23, "part of the line that is screening by the other layers, in the continuum model, eV": 0.06}, {"line": "Zr 3d", "layer": "amorphous Hf₀.₅Zr₀.₅O₂", "inner_atoms": 13, "of_which_a_hole_counts_in_the_mean": 3, "shift_eV": "the zero", "Zr 3d binding energy from the valence edge of amorphous Hf₀.₅Zr₀.₅O₂, less that of gaseous ZrF₄ from the vacuum, eV": {"HSE06": -11.94, "r²SCAN": -11.13, "PBEsol": -10.84}, "standard_deviation_of_their_initial_state_shifts_in_PBEsol_eV": 0.23, "slope_of_the_layer's_initial_state_shifts_along_z_in_PBEsol_eV_per_nm": -0.23, "part of the line that is screening by the other layers, in the continuum model, eV": 0.05}, {"line": "O 1s", "layer": "amorphous Hf₀.₅Zr₀.₅O₂", "inner_atoms": 40, "of_which_a_hole_counts_in_the_mean": 3, "shift_eV": "the zero", "O 1s binding energy from the valence edge of amorphous Hf₀.₅Zr₀.₅O₂, eV": {"HSE06": 527.39, "r²SCAN": 528.1, "PBEsol": 528.52}, "standard_deviation_of_their_initial_state_shifts_in_PBEsol_eV": 0.25, "slope_of_the_layer's_initial_state_shifts_along_z_in_PBEsol_eV_per_nm": -0.23, "part of the line that is screening by the other layers, in the continuum model, eV": 0.05}, {"line": "O 1s", "layer": "amorphous SiO₂", "inner_atoms": 34, "of_which_a_hole_counts_in_the_mean": 3, "shift_eV": {"HSE06": 1.87, "r²SCAN": 1.94, "PBEsol": 1.84}, "O 1s binding energy from the valence edge of amorphous Hf₀.₅Zr₀.₅O₂, eV": {"HSE06": 529.26, "r²SCAN": 530.05, "PBEsol": 530.36}, "standard_deviation_of_their_initial_state_shifts_in_PBEsol_eV": 0.18, "slope_of_the_layer's_initial_state_shifts_along_z_in_PBEsol_eV_per_nm": -0.12, "part of the line that is screening by the other layers, in the continuum model, eV": -0.1}], "the_same_atoms_in_the_clean_stack": [{"atom": "Hf24", "place": "0.9 Å into the amorphous Hf₀.₅Zr₀.₅O₂ from interface 1", "bonds_angstrom": {"O72": 1.958, "O222": 2.019, "O162": 2.07, "O80": 2.106, "O191": 2.111, "O195": 2.295}, "iao_charge": 1.61, "Hf 4f shift, eV": {"HSE06": -0.09, "r²SCAN": -0.09, "PBEsol": -0.08}, "parts_of_PBEsol's_shift_eV": {"initial_state": -0.31, "final_state": 0.23}}, {"atom": "Zr3", "place": "3.8 Å into the amorphous Hf₀.₅Zr₀.₅O₂ from interface 1", "bonds_angstrom": {"O78": 2.029, "O79": 2.032, "O80": 2.058, "O120": 2.084, "O109": 2.231, "O114": 2.276}, "iao_charge": 1.61, "Zr 3d shift, eV": {"HSE06": 0.17, "r²SCAN": 0.16, "PBEsol": 0.15}, "parts_of_PBEsol's_shift_eV": {"initial_state": 0.12, "final_state": 0.03}}, {"atom": "O210", "place": "1.2 Å into the amorphous Hf₀.₅Zr₀.₅O₂ from interface 1", "bonds_angstrom": {"Zr1": 1.928, "Hf36": 1.934}, "bond_angles_degrees": [155], "iao_charge": -0.72, "O 1s shift, eV": {"HSE06": -0.48, "r²SCAN": -0.41, "PBEsol": -0.45}, "parts_of_PBEsol's_shift_eV": {"initial_state": -0.57, "final_state": 0.12}}, {"atom": "O79", "place": "3.6 Å into the amorphous Hf₀.₅Zr₀.₅O₂ from interface 1", "bonds_angstrom": {"Zr35": 2.002, "Zr3": 2.032, "Zr1": 2.202}, "bond_angles_degrees": [98, 123, 131], "iao_charge": -0.76, "O 1s shift, eV": {"HSE06": 0.0, "r²SCAN": 0.01, "PBEsol": 0.0}, "parts_of_PBEsol's_shift_eV": {"initial_state": -0.04, "final_state": 0.04}}], "with_the_defect": [{"charge": "+2", "net_spin_moment_mu_B": 0, "Fermi levels at which our DFT code's HSE06 has it lowest of the charges that stayed at the defect, in eV over the valence edge of amorphous Hf₀.₅Zr₀.₅O₂ where that layer comes nearest, in a gap of 5.31 eV": [0.0, 4.31], "place": "2.7 Å into the amorphous Hf₀.₅Zr₀.₅O₂ from interface 1", "new_bonds_angstrom": {"Zr3–O162": 2.52, "Zr3–O210": 2.12, "Zr3–O222": 2.04, "Hf6–O79": 2.21, "Zr9–O64": 2.81, "Zr9–O100": 2.75, "Hf14–O171": 2.35, "Hf24–O161": 2.51, "Zr35–O120": 2.07, "Hf36–O88": 2.59, "Hf36–O179": 2.23, "Hf40–O209": 2.25}, "broken_bonds_angstrom": {"Zr1–O79": 3.12, "Zr3–O109": 3.24, "Zr3–O120": 3.74, "Zr9–O204": 3.07, "Zr11–O69": 3.09, "Zr17–O78": 3.8, "Zr35–O43": 3.29, "Hf36–O162": 3.46, "Hf40–O222": 3.75}, "atoms_with_a_hole": [{"atom": "Hf24", "which": "2.6 Å from the defect's centre", "place": "0.7 Å into the amorphous Hf₀.₅Zr₀.₅O₂ from interface 1", "bonds_angstrom": {"O72": 1.966, "O222": 2.055, "O191": 2.082, "O195": 2.112, "O162": 2.12, "O161": 2.506}, "iao_charge": 1.64, "Hf 4f shift, eV": {"HSE06": 0.94, "r²SCAN": 0.88, "PBEsol": 0.82}, "parts_of_PBEsol's_shift_eV": {"initial_state": 0.63, "final_state": 0.19}, "change_eV": {"HSE06": 1.03, "r²SCAN": 0.97, "PBEsol": 0.9}, "parts_of_PBEsol's_change_eV": {"initial_state": 0.95, "final_state": -0.05}}, {"atom": "Zr3", "which": "1.8 Å from the defect's centre", "place": "2.3 Å into the amorphous Hf₀.₅Zr₀.₅O₂ from interface 1", "bonds_angstrom": {"O78": 1.959, "O222": 2.042, "O79": 2.054, "O210": 2.116, "O114": 2.136, "O162": 2.523}, "iao_charge": 1.62, "Zr 3d shift, eV": {"HSE06": 0.49, "r²SCAN": 0.48, "PBEsol": 0.44}, "parts_of_PBEsol's_shift_eV": {"initial_state": 0.36, "final_state": 0.08}, "change_eV": {"HSE06": 0.33, "r²SCAN": 0.32, "PBEsol": 0.29}, "parts_of_PBEsol's_change_eV": {"initial_state": 0.23, "final_state": 0.06}}, {"atom": "O210", "which": "3.5 Å from the defect's centre", "place": "1.3 Å into the amorphous Hf₀.₅Zr₀.₅O₂ from interface 1", "bonds_angstrom": {"Zr1": 2.042, "Zr3": 2.116, "Hf36": 2.21}, "bond_angles_degrees": [102, 115, 141], "iao_charge": -0.8, "O 1s shift, eV": {"HSE06": 0.83, "r²SCAN": 0.8, "PBEsol": 0.73}, "parts_of_PBEsol's_shift_eV": {"initial_state": 0.67, "final_state": 0.06}, "change_eV": {"HSE06": 1.31, "r²SCAN": 1.22, "PBEsol": 1.17}, "parts_of_PBEsol's_change_eV": {"initial_state": 1.24, "final_state": -0.07}}, {"atom": "O79", "which": "1.5 Å from the defect's centre", "place": "3.2 Å into the amorphous Hf₀.₅Zr₀.₅O₂ from interface 1", "bonds_angstrom": {"Zr3": 2.054, "Zr35": 2.146, "Hf6": 2.208}, "bond_angles_degrees": [98, 127, 128], "iao_charge": -0.82, "O 1s shift, eV": {"HSE06": 0.46, "r²SCAN": 0.46, "PBEsol": 0.39}, "parts_of_PBEsol's_shift_eV": {"initial_state": 0.45, "final_state": -0.06}, "change_eV": {"HSE06": 0.46, "r²SCAN": 0.45, "PBEsol": 0.39}, "parts_of_PBEsol's_change_eV": {"initial_state": 0.49, "final_state": -0.1}}], "near_atoms_angstrom": {"O79": [-1.17, -0.87, -0.47], "O222": [0.51, 1.44, 0.68], "Zr3": [-1.45, 0.92, 0.49], "Hf6": [0.67, -2.09, -0.59], "O107": [1.4, -0.62, -1.81], "O191": [0.7, -1.59, 1.65], "Hf24": [1.53, 0.28, 2.03], "O162": [-0.43, 0.6, 2.77], "O195": [2.89, 0.92, 0.55], "O109": [0.24, 2.52, -1.77], "Hf20": [1.81, 2.6, -0.43], "O78": [-2.54, 1.8, -0.88], "O120": [-0.96, 0.11, -3.13], "O77": [2.76, -1.84, 0.02], "Zr35": [-2.03, -1.47, -2.34], "Hf38": [0.96, 0.95, -3.19], "O210": [-3.22, 0.2, 1.4]}, "PBEsol's initial-state changes of the near atoms' lines, with no hole, eV": {"O79 1s": 0.49, "O222 1s": 0.51, "Zr3 3d": 0.23, "Hf6 4f": 0.11, "O107 1s": 0.5, "O191 1s": 0.95, "Hf24 4f": 0.95, "O162 1s": 0.02, "O195 1s": 0.45, "O109 1s": -0.23, "Hf20 4f": -0.04, "O78 1s": 0.44, "O120 1s": 0.14, "O77 1s": 0.28, "Zr35 3d": 0.51, "Hf38 4f": 0.37, "O210 1s": 1.24}}, {"charge": "0", "net_spin_moment_mu_B": 0, "Fermi levels at which our DFT code's HSE06 has it lowest of the charges that stayed at the defect, in eV over the valence edge of amorphous Hf₀.₅Zr₀.₅O₂ where that layer comes nearest, in a gap of 5.31 eV": [4.32, 5.31], "place": "2.7 Å into the amorphous Hf₀.₅Zr₀.₅O₂ from interface 1", "new_bonds_angstrom": {"Hf6–O79": 2.2}, "broken_bonds_angstrom": {"Zr1–O79": 3.08}, "atoms_with_a_hole": [{"atom": "Hf24", "which": "2.1 Å from the defect's centre", "place": "0.9 Å into the amorphous Hf₀.₅Zr₀.₅O₂ from interface 1", "bonds_angstrom": {"O72": 1.955, "O222": 2.005, "O162": 2.064, "O191": 2.134, "O195": 2.32, "Zr3": 3.63}, "iao_charge": 1.39, "Hf 4f shift, eV": {"HSE06": -0.93, "r²SCAN": -0.88, "PBEsol": -0.7}, "parts_of_PBEsol's_shift_eV": {"initial_state": -0.43, "final_state": -0.27}, "change_eV": {"HSE06": -0.84, "r²SCAN": -0.79, "PBEsol": -0.63}, "parts_of_PBEsol's_change_eV": {"initial_state": -0.11, "final_state": -0.52}, "size_check_eV": -0.01}, {"atom": "Zr3", "which": "1.9 Å from the defect's centre", "place": "3.7 Å into the amorphous Hf₀.₅Zr₀.₅O₂ from interface 1", "bonds_angstrom": {"O78": 2.011, "O79": 2.023, "O120": 2.118, "O109": 2.132, "O114": 2.335, "Hf24": 3.63}, "iao_charge": 1.32, "Zr 3d shift, eV": {"HSE06": -1.14, "r²SCAN": -0.98, "PBEsol": -0.8}, "parts_of_PBEsol's_shift_eV": {"initial_state": -0.18, "final_state": -0.62}, "change_eV": {"HSE06": -1.3, "r²SCAN": -1.14, "PBEsol": -0.96}, "parts_of_PBEsol's_change_eV": {"initial_state": -0.31, "final_state": -0.65}, "size_check_eV": -0.01}, {"atom": "O210", "which": "3.6 Å from the defect's centre", "place": "1.3 Å into the amorphous Hf₀.₅Zr₀.₅O₂ from interface 1", "bonds_angstrom": {"Zr1": 1.903, "Hf36": 1.964}, "bond_angles_degrees": [155], "iao_charge": -0.73, "O 1s shift, eV": {"HSE06": -0.26, "r²SCAN": -0.2, "PBEsol": -0.25}, "parts_of_PBEsol's_shift_eV": {"initial_state": -0.38, "final_state": 0.13}, "change_eV": {"HSE06": 0.22, "r²SCAN": 0.21, "PBEsol": 0.2}, "parts_of_PBEsol's_change_eV": {"initial_state": 0.19, "final_state": 0.01}, "size_check_eV": 0.08}, {"atom": "O79", "which": "2.0 Å from the defect's centre", "place": "3.5 Å into the amorphous Hf₀.₅Zr₀.₅O₂ from interface 1", "bonds_angstrom": {"Zr3": 2.023, "Zr35": 2.062, "Hf6": 2.199}, "bond_angles_degrees": [103, 108, 118], "iao_charge": -0.74, "O 1s shift, eV": {"HSE06": 0.16, "r²SCAN": 0.19, "PBEsol": 0.21}, "parts_of_PBEsol's_shift_eV": {"initial_state": 0.3, "final_state": -0.09}, "change_eV": {"HSE06": 0.16, "r²SCAN": 0.18, "PBEsol": 0.21}, "parts_of_PBEsol's_change_eV": {"initial_state": 0.33, "final_state": -0.12}, "size_check_eV": 0.03}], "near_atoms_angstrom": {"Zr3": [-1.32, 0.99, -0.98], "O79": [-1.52, -1.01, -0.77], "Hf6": [0.5, -1.88, -0.61], "Hf24": [0.84, 0.43, 1.88], "O191": [0.4, -1.65, 1.7], "O107": [1.45, -0.65, -1.95], "O195": [2.67, 0.96, 0.55], "O109": [0.09, 2.45, -1.61], "O222": [0.71, 2.41, 1.63], "O162": [-0.97, 0.61, 2.85], "O114": [-1.88, 2.34, 0.84], "O120": [-0.88, 0.41, -2.97], "O77": [2.64, -1.78, 0.14], "Hf20": [1.74, 2.72, -0.24], "Hf38": [1.13, 0.96, -3.22], "Zr33": [3.36, -0.28, -1.22], "O171": [-0.48, -2.63, -2.4], "O210": [-3.34, -0.32, 1.4]}, "PBEsol's initial-state changes of the near atoms' lines, with no hole, eV": {"Zr3 3d": -0.31, "O79 1s": 0.33, "Hf6 4f": -0.19, "Hf24 4f": -0.11, "O191 1s": 0.13, "O107 1s": 0.15, "O195 1s": -0.06, "O109 1s": 0.16, "O222 1s": 0.0, "O162 1s": 0.02, "O114 1s": -0.08, "O120 1s": -0.08, "O77 1s": -0.16, "Hf20 4f": -0.13, "Hf38 4f": -0.06, "Zr33 3d": 0.05, "O171 1s": -0.19}}], "agreement_of_the_functionals_on_the_changes": {"margin": 0.1, "all methods": {"on_each_atom's_sign": {"agree": 8, "disagree": 0}, "on_each_pair's_order": {"agree": 24, "disagree": 0, "too_close_to_tell": 4}}, "r²SCAN against HSE06": {"on_each_atom's_sign": {"agree": 8, "disagree": 0}, "on_each_pair's_order": {"agree": 27, "disagree": 0, "too_close_to_tell": 1}, "mean_difference": 0.00625, "mean_absolute_difference_as_percent_of_the_mean_size": 7.3, "mean_absolute_difference_in_changes_between_atoms_as_percent_of_their_mean_size": 8.3}, "PBEsol against HSE06": {"on_each_atom's_sign": {"agree": 8, "disagree": 0}, "on_each_pair's_order": {"agree": 24, "disagree": 0, "too_close_to_tell": 4}, "mean_difference": 0.025, "mean_absolute_difference_as_percent_of_the_mean_size": 17.7, "mean_absolute_difference_in_changes_between_atoms_as_percent_of_their_mean_size": 19.0}}, "median minutes for one hole on 32 CPUs, with each functional starting from the last one's orbitals": {"PBEsol": 4.5, "r²SCAN": 4.7, "HSE06": 25.6}, "run_times": ["single points of the ground state in VASP, in PBEsol, then r²SCAN, then HSE06, 3 runs (224 to 225 atoms): 2,358 to 3,422 s each on 32 vCPUs (AMD EPYC, Intel Xeon).", "single points with a core hole in VASP, in PBEsol, then r²SCAN, then HSE06, 24 runs (224 to 225 atoms): 1,387 to 2,955 s each on 32 vCPUs (AMD EPYC, Intel Xeon).", "single points with a core hole in VASP, in PBEsol, then r²SCAN (224 atoms): 539 s on 32 vCPUs (AMD EPYC)."]}